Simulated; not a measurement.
{"formula": "Tl2Hg3Se4", "space_group": "C2/c", "property": "the band gap in LAK, TASK, mTASK or HLE17, semilocal stand-ins for a hybrid", "method": {"name": "a meta-GGA made for gaps, starting from the crystal as relaxed in r²SCAN+rVV10", "program": "VASP 6.6.1", "settings": {"functional": "TASK"}, "run_in": "TASK", "in_general": "Each meta-GGA is self-consistent on the ground state's structure and magnetic order, without spin–orbit coupling. In our tests against measured gaps, mean errors for s–p semiconductors and wide-gap insulators were: TASK +0.1 and −0.5 eV, mTASK +0.4 and +0.5, LAK −0.2 and −2.4, HLE17 −0.3 and −1.7, and r²SCAN −0.6 and −2.5. All were low for oxides with empty d shells, and TASK averaged −0.7 in oxides and fluorides. VASP gives the levels, and our own scripts find the band edges. Any check in GPAW calls Libxc through a wrapper of our own for LAK and HLE17, and makes some of its PAW files afresh.", "caveats": ["With Tl, Pb or Bi, TASK's gaps lay 0.9 eV over the measured ones on average in our 15 tests, partly for want of spin–orbit coupling."]}, "notes": ["With Tl, Pb or Bi, TASK's gaps lay 0.9 eV over the measured ones on average in our 15 tests, partly for want of spin–orbit coupling."], "structure": {"cell": {"a": 12.01, "b": 6.972, "c": 13.282, "beta": 116.2}, "sites": [["Tl", "8f", 0.1661, 0.0861, 0.0472], ["Hg", "4e", 0, 0.1349, 0.25], ["Hg", "8f", 0.0572, 0.3802, 0.6528], ["Se", "8f", 0.0987, 0.3597, 0.4325], ["Se", "8f", 0.1839, 0.1026, 0.7624]], "relaxed_in": "r²SCAN+rVV10", "starting_structure": "a measured one from the Crystallography Open Database"}, "values": {"band_gap_in_TASK_in_eV": 1.89, "excess_of_the_least_direct_gap_over_the_band_gap_in_TASK_in_eV": 0.02}, "notes_on_the_results": {"notes": ["Band gap in TASK, by VASP, on the structure that r²SCAN+rVV10 gave: 1.89 eV, indirect, from a point near k = (0.79, 0.34, −0.32) to Γ. The least direct gap is 1.91 eV, at Γ. Here k is in the reciprocal axes of the conventional cell.", "Band gap in r²SCAN+rVV10 itself, by our DFT code in the ground state: 1.35 eV, indirect, from a point near k = (0.87, 0.32, −0.32) to Γ."]}, "run_times": {"this_calculation": ["VASP, TASK ground state and band-edge search (18 atoms, 24 k-points): 29 min on 16 vCPUs (AMD EPYC)."]}}